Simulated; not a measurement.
{"formula": "TiNb4Al", "space_group": "P2_1/m", "property": "Bader charges", "method": {"name": "r²SCAN, with Bader's analysis of the density", "program": "our DFT code", "known_error": "In our tests on over 100 crystals, our DFT code's and VASP's mean charges of an element differed by 0.01 e in the median, and by about 0.3 e at most, in perchlorates, where our DFT code's match a calculation with all the electrons."}, "notes": ["Sites are numbered by element in the order of the structure's list, and are given only where an element's atoms differ by 0.05 e or more.", "A Bader charge is not an oxidation state: in a salt it's usually smaller, and in an alloy it also counts how the atoms share the space.", "Our own script averages the atoms' charges, and gives any maximum of the density on a bond between two like atoms of a non-metal or metalloid to those atoms.", "Electrons between the atoms, as in an electride, count as an atom's unless the density has a maximum there."], "values": {"mean_charges_e": {"Ti": 1.02, "Nb": -0.2, "Al": -0.22}, "charges_of_unlike_sites_e": {"Nb1": -0.12, "Nb2": -0.2, "Nb3": -0.29, "Nb4": -0.18}, "mean_basin_volumes_Å3": {"Ti": 11.8, "Nb": 19.2, "Al": 16.3}}, "structure": {"cell": {"a": 5.575, "b": 4.628, "c": 8.598, "beta": 109.03}, "sites": [["Ti", "2e", 0.1238, 0.25, 0.2458], ["Nb", "2e", 0.2758, 0.25, 0.9233], ["Nb", "2e", 0.4792, 0.25, 0.5792], ["Nb", "2e", 0.7741, 0.25, 0.9116], ["Nb", "2e", 0.979, 0.25, 0.586], ["Al", "2e", 0.6292, 0.25, 0.2536]], "relaxed_in": "r²SCAN", "starting_structure": "a calculated one from the Alexandria database"}, "ground_state": {"method": "r²SCAN", "program": "our DFT code", "energy_above_hull_meV_per_atom": 84, "magnetic_order": "none"}, "run_times": {"this_property": ["Our DFT code, r²SCAN single point with Bader charges (12 atoms, 432 k-points): 26 s on 16 vCPUs (AMD EPYC)."]}}